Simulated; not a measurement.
{"material": "amorphous Si₇₃B₂₇ oxide", "family": "silicate glasses and oxynitrides", "design": {"base": "Si", "second": "B", "second_percent": 27, "third": null, "third_percent": 0, "fourth": null, "fourth_percent": 0, "nitrogen": 0}, "nominal_atomic_percent": {"B": 9.42, "O": 65.1, "Si": 25.48}, "method": "One cell of this glass, which learned potentials quenched from the melt and DFT then relaxed. One cell's values scatter about the glass's. Springs kept the hot anions from pairing. So fast a quench leaves more disorder than a real glass has, and the composition may really crystallise or unmix. VASP then calculated the cells in r²SCAN+rVV10 at one k-point, without spin. A cell counts as relaxed if no force is over 0.15 eV/Å. A learned potential proposes how the ions follow a strain or a field, and directions in which it slides are pinned. That can leave one cell's modulus a fifth too high. The moduli are Voigt's averages, an upper bound. Neighbours are counted within 1.32 times the cation's usual distance to its three nearest anions, and their means are over the cations. The mean bond length averages each kind of bond's median. The formation energy is from the elements' crystals and molecules, whose runs had their own cutoff and k-meshes, with no correction. The electrons' responses are plain r²SCAN's. The spectrum is of independent electrons on a finer mesh, with the empty bands raised by HSE06's shift. Tauc's line is fitted where α is 30,000 to 200,000 per cm, and no gap is given where it ends well below the cells' lowest transitions. The index is at 633 nm, from ε∞ in a finite field, with that spectrum's dispersion.", "check_against_measurements": {"summary": "Against measurements on dense films and bulk glasses of oxides and oxynitrides, this method's mean error, and its root-mean-square error in a change, were: density 1% low and 5% (45 cases); Young's modulus 18% low and 21% (29 cases); index 1% high and 3% (34 cases); dielectric constant κ 3% low and 37% (76 cases); Tauc gap 13% low and 23% (31 cases, and 1 with no value). Over amorphous materials of all sorts, they were 1% high and 2% for 50 bond lengths, and 1% high and 13% for 53 coordination numbers. No formation energy or thermal conductivity was compared.", "properties": {"density": {"bar": "met", "least_change_taken_as_resolved": "12%"}, "Young's modulus": {"bar": "missed, with an error in a change of 21% (23% among films), against a bar of 11% and 64% for predicting no change", "least_change_taken_as_resolved": "26%"}, "refractive index": {"bar": "missed, with an error in a change of 4.1% among films, against a bar of 3.5% and 19% for predicting no change", "least_change_taken_as_resolved": "7%"}, "dielectric constant κ": {"bar": "missed, with an error in a change of 37% (45% among films), against a bar of 15% and 90% for predicting no change", "least_change_taken_as_resolved": "45%"}, "Tauc gap": {"bar": "missed, with an error in a change of 23%, against a bar of 9% and 39% for predicting no change", "least_change_taken_as_resolved": "26%"}, "mean bond length": {"bar": "missed, with an error in a change of 2.7% among films, against a bar of 2% and 22% for predicting no change", "least_change_taken_as_resolved": "4%"}, "mean coordination number": {"bar": "missed, with an error in a change of 13% (15% among films), against a bar of 10% and 69% for predicting no change", "least_change_taken_as_resolved": "17%"}}}, "atoms_in_the_cell": {"B": 10, "O": 65, "Si": 25}, "density_g_per_cm3": 1.983, "youngs_modulus_gpa": 51.938, "mean_coordination": 3.714, "mean_bond_length_angstrom": 1.559, "formation_energy_ev_per_atom": -2.879, "bulk_modulus_gpa": 33.0, "shear_modulus_gpa": 20.982, "failures": [], "structure_from_the_learned_potential": {"cubic_cell_side_angstrom": 11.575, "positions_angstrom": {"B": [[11.348, 2.78, 7.854], [0.491, 5.903, 0.12], [9.778, 1.999, 0.491], [2.505, 9.675, 11.331], [0.026, 3.481, 0.281], [2.635, 10.989, 6.843], [0.072, 0.901, 9.352], [1.294, 6.747, 9.467], [8.158, 2.389, 10.221], [1.329, 3.277, 9.631]], "O": [[6.679, 8.054, 0.016], [7.13, 11.005, 8.096], [2.627, 3.189, 9.953], [2.496, 7.094, 8.934], [9.335, 7.476, 7.697], [9.36, 9.534, 4.143], [6.083, 10.688, 10.486], [4.707, 0.032, 3.573], [1.603, 9.067, 0.581], [10.917, 1.617, 8.439], [5.926, 9.631, 2.09], [10.867, 9.141, 1.968], [10.674, 10.096, 8.355], [8.274, 11.385, 5.799], [11.025, 0.147, 10.305], [1.431, 0.892, 9.205], [9.367, 2.425, 10.84], [1.417, 10.467, 7.111], [7.053, 3.435, 0.96], [5.694, 11.141, 5.93], [9.041, 1.102, 1.208], [7.527, 3.595, 10.001], [10.815, 9.176, 10.894], [3.794, 9.892, 0.168], [3.828, 0.512, 10.369], [3.407, 11.287, 7.94], [0.86, 3.47, 8.347], [5.24, 6.312, 4.834], [11.533, 7.024, 0.651], [6.752, 1.79, 6.865], [5.24, 0.346, 1.066], [7.519, 1.244, 9.894], [5.076, 3.167, 10.778], [4.516, 1.898, 5.58], [8.035, 2.553, 3.209], [10.823, 10.925, 5.809], [4.271, 6.55, 7.159], [11.479, 8.437, 6.548], [0.251, 4.728, 0.773], [2.114, 10.113, 10.083], [6.291, 4.575, 3.184], [4.57, 2.595, 8.181], [11.199, 5.839, 6.755], [8.83, 4.97, 7.515], [3.072, 11.228, 5.582], [0.121, 7.177, 8.929], [7.635, 6.648, 9.452], [6.846, 6.541, 6.974], [9.68, 4.834, 4.916], [9.674, 0.54, 3.73], [10.109, 7.077, 3.414], [8.783, 4.932, 2.437], [4.225, 5.007, 9.174], [6.013, 7.085, 2.373], [5.597, 4.236, 6.439], [1.281, 5.926, 10.571], [6.147, 5.544, 11.254], [5.077, 7.387, 9.613], [0.405, 3.086, 10.616], [8.308, 8.439, 2.004], [10.876, 2.597, 1.041], [8.689, 10.421, 10.113], [10.656, 3.237, 6.776], [7.251, 0.111, 2.844], [7.751, 6.486, 4.256]], "Si": [[7.366, 11.231, 9.668], [5.366, 2.66, 6.758], [11.473, 10.002, 6.946], [4.134, 3.439, 9.491], [5.5, 5.867, 6.365], [10.073, 4.707, 6.478], [9.659, 8.559, 2.89], [6.986, 0.174, 6.681], [7.539, 3.869, 2.433], [5.774, 11.207, 2.424], [2.692, 11.476, 9.389], [4.494, 0.315, 5.149], [0.031, 8.64, 0.614], [8.137, 6.397, 7.93], [4.768, 11.145, 11.308], [6.291, 6.136, 3.637], [9.15, 5.826, 3.756], [6.43, 3.969, 11.142], [6.394, 6.936, 10.464], [10.938, 7.249, 7.491], [3.998, 6.532, 8.749], [6.743, 8.322, 1.617], [8.526, 1.088, 2.741], [10.285, 10.326, 9.911], [9.518, 10.975, 4.867]]}}, "structure_relaxed_by_dft": {"cubic_cell_side_angstrom": 11.571, "positions_angstrom": {"B": [[11.335, 2.781, 7.853], [0.463, 5.883, 0.119], [9.765, 1.968, 0.482], [2.51, 9.678, 11.333], [0.009, 3.46, 0.296], [2.632, 10.993, 6.844], [0.07, 0.9, 9.357], [1.281, 6.724, 9.462], [8.151, 2.381, 10.205], [1.327, 3.279, 9.643]], "O": [[6.69, 8.063, 0.018], [7.135, 10.994, 8.086], [2.63, 3.196, 9.944], [2.499, 7.077, 8.965], [9.331, 7.483, 7.671], [9.366, 9.531, 4.155], [6.076, 10.679, 10.479], [4.698, 0.035, 3.569], [1.601, 9.072, 0.579], [10.916, 1.607, 8.431], [5.925, 9.636, 2.088], [10.865, 9.146, 1.969], [10.669, 10.088, 8.357], [8.271, 11.391, 5.784], [11.015, 0.146, 10.309], [1.432, 0.9, 9.224], [9.359, 2.412, 10.828], [1.413, 10.478, 7.126], [7.076, 3.431, 0.947], [5.689, 11.141, 5.925], [9.015, 1.073, 1.192], [7.524, 3.594, 9.983], [10.81, 9.168, 10.892], [3.799, 9.902, 0.181], [3.827, 0.525, 10.376], [3.408, 11.298, 7.94], [0.835, 3.482, 8.366], [5.233, 6.305, 4.828], [11.534, 7.025, 0.644], [6.755, 1.79, 6.862], [5.259, 0.359, 1.063], [7.502, 1.239, 9.887], [5.079, 3.169, 10.786], [4.512, 1.899, 5.585], [8.056, 2.555, 3.196], [10.82, 10.933, 5.817], [4.269, 6.545, 7.166], [11.483, 8.442, 6.538], [0.192, 4.719, 0.783], [2.13, 10.109, 10.076], [6.296, 4.571, 3.17], [4.578, 2.594, 8.186], [11.193, 5.838, 6.743], [8.832, 4.975, 7.515], [3.064, 11.228, 5.579], [0.123, 7.182, 8.91], [7.641, 6.664, 9.444], [6.843, 6.537, 6.966], [9.674, 4.827, 4.906], [9.685, 0.532, 3.716], [10.11, 7.079, 3.418], [8.784, 4.944, 2.422], [4.246, 5.009, 9.179], [6.015, 7.088, 2.372], [5.602, 4.236, 6.439], [1.23, 5.883, 10.55], [6.167, 5.548, 11.248], [5.079, 7.394, 9.618], [0.421, 3.063, 10.64], [8.307, 8.444, 2.014], [10.862, 2.556, 1.045], [8.681, 10.415, 10.111], [10.648, 3.234, 6.769], [7.243, 0.119, 2.868], [7.749, 6.479, 4.254]], "Si": [[7.358, 11.222, 9.659], [5.368, 2.661, 6.762], [11.472, 10.005, 6.948], [4.139, 3.44, 9.496], [5.495, 5.865, 6.362], [10.067, 4.703, 6.468], [9.662, 8.563, 2.896], [6.988, 0.174, 6.674], [7.55, 3.869, 2.42], [5.773, 11.211, 2.426], [2.694, 11.482, 9.391], [4.487, 0.318, 5.146], [0.033, 8.637, 0.617], [8.135, 6.404, 7.92], [4.771, 11.151, 11.308], [6.286, 6.131, 3.633], [9.151, 5.826, 3.75], [6.439, 3.97, 11.135], [6.403, 6.945, 10.463], [10.936, 7.252, 7.474], [4.003, 6.532, 8.756], [6.744, 8.326, 1.619], [8.527, 1.08, 2.736], [10.278, 10.32, 9.914], [9.522, 10.978, 4.867]]}}, "run_times": ["melt and quench on the learned potential PET-MAD-S 1.6 (with VASP's single points, to correct its pressure) (103 atoms): 7,369 s on 4 vCPUs (AMD EPYC).", "r²SCAN+rVV10 relaxation in VASP, 6 runs (98 to 103 atoms): 267 to 592 s each on 16 vCPUs (AMD EPYC, Intel Xeon).", "r²SCAN response to a field in VASP, 4 runs (98 to 103 atoms): 655 to 1,531 s each on 16 vCPUs (AMD EPYC, Intel Xeon).", "r²SCAN response to a field in VASP (again, by damped steps, as the Born charges had missed their sum rule), 3 runs (98 to 103 atoms): 1,503 to 2,003 s each on 16 vCPUs (AMD EPYC, Intel Xeon).", "r²SCAN+rVV10 force constants in VASP, 4 runs (98 to 103 atoms): 392 to 739 s each on 16 vCPUs (AMD EPYC, Intel Xeon).", "r²SCAN+rVV10 elastic constants in VASP, 6 runs (98 to 103 atoms): 740 to 1,042 s each on 16 vCPUs (AMD EPYC, Intel Xeon).", "HSE06 levels in VASP, 4 runs (98 to 103 atoms): 130 to 225 s each on 16 vCPUs (AMD EPYC).", "r²SCAN optical spectrum in VASP, 4 runs (98 to 103 atoms): 430 to 717 s each on 16 vCPUs (AMD EPYC, Intel Xeon).", "melt and quench on the learned potential PET-MAD-S 1.6, 5 runs (98 to 103 atoms): 2,999 to 7,600 s each on 4 vCPUs (AMD EPYC, Intel Xeon)."]}